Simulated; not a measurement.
{"formula": "Gd5Si3C", "space_group": "P6_3/mcm", "property": "orbital make-up of the electronic states", "method": {"name": "r²SCAN, with Löwdin's projections of the states", "program": "our DFT code", "known_error": "In our tests on 61 crystals, our DFT code and VASP agreed within 0.05 eV on a centre and 1 point on a share nine times in ten, but another choice of orbitals often changes a share by 10 to 60% of itself, and typically moves a centre by 0.1 eV, or by 0.3 for an early metal's d and 0.7 for a metal's p."}, "notes": ["Our DFT code projects the states on free atoms' orbitals, made orthogonal by Löwdin's method, and our own script averages over energy, so counts and shares are approximate.", "A shell's centre is the mean energy of the middle 80% of its filled states, over all its element's atoms, and its marks are the means around their 10% and 90% points. Its count includes its share of the bonds, so a formally empty shell has one too.", "r²SCAN puts Gd's filled 4f states about 3 eV too high, and its empty ones too low.", "Energies are from the Fermi level, and states are counted down to −12 eV, or −17 for Gd 5d, Si 3p and C 2p. A shell may have gaps between its marks, so its centre is a mean and needn't be a level. Weight in a distant band can pull a mark far out, and the centre too.", "Densities of states are of both spins, and are converged to about 5%, except beside narrow peaks and in dips. Those at the Fermi level are averaged over about 0.1 eV, so beside a steep edge they take in its tail.", "The rest of the states lies in shells that aren't named, such as most elements' outer s, or in no orbital, as between the atoms. Most metals' empty p shells aren't projected on, so their neighbours' counts and shares take in part of that weight.", "The d shell of Gd is wide enough to take in part of the neighbours' states, so its weight in the filled states and at the Fermi level can be too high.", "These states are calculated without spin–orbit coupling, which would split Gd 4f.", "The remaining notes are on the crystal's structure and ground state.", "r²SCAN can choose the wrong magnetic order in a metal."], "caution": "The crystal's structure or ground state is in some doubt; see the notes after the results.", "structure": {"cell": {"a": 8.574, "c": 6.478}, "sites": [["Gd", "4d", "1/3", "2/3", 0], ["Gd", "6g", 0.2222, 0, 0.25], ["Si", "6g", 0.5887, 0, 0.25], ["C", "2b", 0, 0, 0]], "relaxed_in": "r²SCAN", "starting_structure": "a calculated one from the Open Quantum Materials Database"}, "values": {"filled_shells": {"Gd 5d": {"electrons_per_atom": 2.0, "centre_eV": null, "lower_mark_eV": null, "upper_mark_eV": -0.3}, "Gd 4f": {"electrons_per_atom": 7.0, "centre_eV": -4.77, "lower_mark_eV": -5.1, "upper_mark_eV": -4.5}, "Si 3p": {"electrons_per_atom": 3.1, "centre_eV": -1.57, "lower_mark_eV": -3.1, "upper_mark_eV": -0.4}, "C 2p": {"electrons_per_atom": 3.2, "centre_eV": -1.53, "lower_mark_eV": -2.8, "upper_mark_eV": -0.5}}, "states_at_the_fermi_level_per_eV_per_atom": 0.61, "mean_states_per_eV_per_atom_in_ranges_from_the_fermi_level": {"−1.5 to 0 eV": 0.86, "−0.3 to 0 eV": 0.67, "0 to 0.3 eV": 0.38, "0 to 1.5 eV": 0.46}, "shares_at_the_fermi_level_percent": {"Gd 5d": 52, "Si 3p": 31, "C 2p": 10, "Gd 4f": 3, "the rest": 4}, "states_at_the_fermi_level_per_eV_per_atom_of_its_element": {"Gd 5d": 0.57, "Gd 4f": 0.038, "Si 3p": 0.58, "C 2p": 0.52}}, "ground_state": {"method": "r²SCAN", "program": "our DFT code", "energy_above_hull_meV_per_atom": 80, "magnetic_order": "antiferromagnetic", "kind_of_order_is_decided_in_this_method": false}, "notes_on_the_results": {"notes": ["Part of Gd 5d lies far down, among the s bands, which pull its lower mark down to −7.0 eV, and can pull its centre too, which comes out at −2.10 eV, so neither is given as a value.", "Within 1.5 eV of the Fermi level the density of states, per eV and atom and averaged over about 0.1 eV, is highest (1.44) at the lower end of that range. Within 1.5 eV of the Fermi level it is lowest (0.29) at +0.20 eV.", "The remaining notes are on the crystal's structure and ground state.", "The magnetic order is undecided, since the lowest states are too close to rank with confidence.", "In its magnetic order, a distortion strains the crystal by up to 0.3% and shifts atoms by up to 0.04 Å, which is averaged out in the structure that is given."]}, "run_times": {"this_property": ["Our DFT code, r²SCAN single point with density of states (36 atoms, 72 k-points, 400-point k-mesh for the density of states, spin-polarised): 6.2 min on 16 vCPUs (AMD EPYC)."]}}